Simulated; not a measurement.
{"formula": "C10H10Cl4CuN2S", "space_group": "P-1", "property": "magnetic ground state among collinear orders", "method": {"name": "r²SCAN+rVV10", "program": "dft", "known_error": "On insulators without a U in our tests, it told rightly whether a magnet has a net moment or is an antiferromagnet in 124 of 135, missed measured ordered moments by 0.4 μB on average, and gave an order to 9 of 22 that really have none. Its competing phases and elements may have used any of our builds. Put on one zero, their energies agreed within 0.13 meV per atom in nine of ten, but about one magnetic run in fifty ended in another state."}, "notes": ["The moments are spins alone, and a site's is that within a sphere whose radius is about 0.4 of its atom's shortest bond.", "A label such as Cl1 counts that element's sites, in the structure's order.", "r²SCAN binds monovalent Cu in halides too weakly against divalent Cu and the metal, by 0.3 to 0.5 eV for each Cu atom in our tests against measurement. So it makes the real CuCl, CuBr and CuI unstable, and halides with less Cu too stable.", "Without a U, the gap in r²SCAN+rVV10 of a compound with moments on an open d shell can be several times too narrow."], "caution": "Some of these results are doubtful; see the notes after them.", "values": {"magnetic_order": "antiferromagnetic", "kind_of_order_is_decided_in_this_method": true, "net_moment_μB_per_formula_unit": 0.0, "site_moments_μB": {"Cu": [0.57, -0.57], "Cl1": [0.09, -0.09], "Cl2": [0.07, -0.07], "Cl3": [0.08, -0.08], "Cl4": [0.07, -0.07]}, "list_of_orders": [{"order": "spins opposed in none of the Cu–Cu pairs at 5.43 Å, all at 6.61 Å, all at 7.13 Å and none at 7.87 Å", "energy_meV_per_magnetic_atom": -0.9}, {"order": "spins opposed in none of the Cu–Cu pairs at 5.43 Å, all at 6.61 Å, none at 7.13 Å and none at 7.87 Å", "energy_meV_per_magnetic_atom": -0.8}, {"order": "spins opposed in all of the Cu–Cu pairs at 5.43 Å, all at 6.61 Å, none at 7.13 Å and none at 7.87 Å", "energy_meV_per_magnetic_atom": -0.8}, {"order": "spins opposed in none of the Cu–Cu pairs at 5.43 Å, all at 6.61 Å, all at 7.13 Å and all at 7.87 Å", "energy_meV_per_magnetic_atom": -0.8}, {"order": "the ground state's order (spins opposed in all of the Cu–Cu pairs at 5.43 Å, all at 6.61 Å, all at 7.13 Å and all at 7.87 Å)", "energy_meV_per_magnetic_atom": -0.7}, {"order": "parallel spins", "energy_meV_per_magnetic_atom": 0}]}, "structure": {"cell": {"a": 8.053, "b": 9.167, "c": 9.452, "alpha": 91.68, "beta": 94.28, "gamma": 99.61}, "sites": [["N", "2i", 0.1698, 0.4093, 0.3349], ["N", "2i", 0.3044, 0.042, 0.6843], ["H", "2i", 0.0035, 0.4079, 0.1575], ["H", "2i", 0.0769, 0.4236, 0.3997], ["H", "2i", 0.132, 0.9335, 0.8139], ["H", "2i", 0.2146, 0.357, -0.0085], ["H", "2i", 0.2438, 0.9822, 0.5961], ["H", "2i", 0.2688, 0.0759, 0.0312], ["H", "2i", 0.3379, 0.4082, 0.5088], ["H", "2i", 0.3668, 0.6903, 0.2328], ["H", "2i", 0.4297, 0.6432, 0.6418], ["H", "2i", 0.4816, 0.1526, 0.5604], ["Cu", "2i", 0.0695, 0.7966, 0.3083], ["C", "2i", 0.1305, 0.3951, 0.1943], ["C", "2i", 0.2427, 0.018, 0.8111], ["C", "2i", 0.2495, 0.3671, 0.1047], ["C", "2i", 0.3199, 0.0994, 0.9299], ["C", "2i", 0.3237, 0.3984, 0.394], ["C", "2i", 0.4094, 0.3505, 0.1631], ["C", "2i", 0.4418, 0.1427, 0.6671], ["C", "2i", 0.4475, 0.3699, 0.31], ["C", "2i", 0.4608, 0.2078, 0.9151], ["C", "2i", 0.4769, 0.7719, 0.2183], ["S", "2i", 0.4277, 0.6867, 0.9384], ["Cl", "2i", 0.1003, 0.7972, 0.0753], ["Cl", "2i", 0.1563, 0.3862, 0.7124], ["Cl", "2i", 0.1831, 0.0353, 0.3509], ["Cl", "2i", 0.1762, 0.724, 0.5195]], "relaxed_in": "r²SCAN+rVV10", "starting_structure": "a measured one from the Crystallography Open Database"}, "ground_state": {"method": "r²SCAN+rVV10", "program": "dft", "energy_above_hull_meV_per_atom": 201}, "notes_on_the_results": {"notes": ["By their coarse meshes of k-points, the list's energies can be several meV off.", "The lowest orders that were compared lie within 1 meV per magnetic atom of each other, so in this method the crystal would order only below about 10 K, if at all, unless other pairs of spins couple more strongly.", "Its volume ends 6% smaller than in the measured structure from which it began. The calculation leaves out thermal and zero-point expansion.", "Spins are opposed in all of the Cu–Cu pairs at 5.43 Å and in all at 6.61 Å. The spins form alternating (010) layers, 3.7 to 5.4 Å apart.", "This is the lowest state found from 17 collinear starts. The list's distances and energies, per Cu, are from rougher runs with fewer k-points, on the structure relaxed from parallel spins. With the full k-points, and relaxed only where that promised a gain, this state lies 0.7 meV per Cu below parallel spins. Relaxing this order promised next to no gain, so its structure is the one to which the parallel start relaxed. The order that is lowest in the list has no final run to set against this one, so the pattern of the opposed spins is in doubt. The list leaves out further states, from −0.8 up."]}}